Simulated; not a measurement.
{"formula": "LiScPdGe", "space_group": "F-43m", "property": "phonon spectrum", "method": {"name": "harmonic phonons by finite displacements in r²SCAN", "program": "The DFT code for the forces and phonopy 4.13 for the interpolation, with our own scripts for the force constants and sums", "known_error": "In our tests of r²SCAN on insulators without moments, the highest optical frequency at Γ, without any longitudinal shift, was typically 1.3% from the measured one (91 crystals) and the entropy at 298 K 1.2% (62), with nine in ten within about 6 and 4%, but one soft polar mode was 30% too low."}, "notes": ["The force constants are from frozen waves at 6 distinct wavevectors, on a superlattice that is at least 12 Å across.", "The LO–TO splitting is from Born charges and ε∞ found by perturbation theory with r²SCAN.", "The optical frequencies at Γ are without the shift of the longitudinal modes.", "The sums over the modes are given whether or not the crystal survives to each temperature, and leave out anharmonicity and thermal expansion.", "An instability between the calculated wavevectors could be missed, as could a weak one to a uniform strain.", "The Debye temperature is that of a Debye spectrum with the same mean frequency, and can lie far from the usual one, which rests on the sound waves.", "The dispersion's lines are in the reciprocal axes of the conventional cell, and run from Γ up to the wave that doubles the primitive cell. A point with * is interpolated, which is least sure for the lowest branches, and can make a real mode imaginary. At ζ = 0 the longitudinal modes have their shift for that direction.", "The remaining notes are on the crystal's structure and ground state.", "In an intermetallic compound, boride, carbide or silicide of a transition metal, the gap in r²SCAN can be too wide as well as too narrow."], "structure": {"cell": {"a": 6.253}, "sites": [["Li", "4a", 0, 0, 0], ["Sc", "4c", 0.25, 0.25, 0.25], ["Pd", "4b", 0.5, 0.5, 0.5], ["Ge", "4d", 0.75, 0.75, 0.75]], "relaxed_in": "r²SCAN", "starting_structure": "a calculated one from the Open Quantum Materials Database"}, "values": {"has_imaginary_modes": false, "highest_frequency_cm-1": 408, "optical_frequencies_at_gamma_cm-1": [156, 156, 156, 214, 214, 214, 379, 379, 379], "highest_longitudinal_frequency_at_gamma_cm-1": 384, "frequencies_at_zone_boundary_cm-1": {"L": [87, 87, 129, 143, 143, 172, 209, 209, 217, 383, 383, 402], "X": [92, 92, 136, 161, 161, 167, 195, 195, 245, 372, 393, 393]}, "dispersion_cm-1": {"(ζ, 0, 0)": {"ζ = 0": [0, 0, 0, 156, 156, 164, 214, 214, 229, 379, 379, 384], "ζ = 1/4*": [47, 47, 61, 150, 150, 166, 216, 216, 231, 381, 381, 382], "ζ = 1/2": [82, 82, 107, 142, 142, 168, 214, 214, 235, 377, 386, 386], "ζ = 3/4*": [93, 93, 130, 150, 150, 168, 204, 204, 241, 374, 391, 391], "ζ = 1": [92, 92, 136, 161, 161, 167, 195, 195, 245, 372, 393, 393]}, "(ζ, ζ, 0)": {"ζ = 0": [0, 0, 0, 156, 156, 164, 214, 214, 229, 379, 379, 384], "ζ = 1/4*": [37, 66, 94, 145, 159, 160, 209, 216, 234, 379, 381, 388], "ζ = 1/2": [68, 102, 122, 142, 163, 174, 199, 204, 231, 372, 383, 404], "ζ = 3/4*": [87, 110, 120, 156, 163, 175, 193, 194, 236, 368, 389, 405], "ζ = 1": [92, 92, 136, 161, 161, 167, 195, 195, 245, 372, 393, 393]}, "(ζ, ζ, ζ)": {"ζ = 0": [0, 0, 0, 156, 156, 164, 214, 214, 229, 379, 379, 384], "ζ = 1/8*": [31, 31, 66, 155, 155, 159, 214, 214, 232, 380, 380, 384], "ζ = 1/4*": [58, 58, 111, 153, 153, 157, 212, 212, 232, 382, 382, 388], "ζ = 3/8*": [79, 79, 125, 147, 147, 167, 210, 210, 223, 383, 383, 397], "ζ = 1/2": [87, 87, 129, 143, 143, 172, 209, 209, 217, 383, 383, 402]}}, "density_of_states": {"bin_width_cm-1": 25, "percent_of_modes": [0, 1, 3, 11, 9, 8, 17, 8, 11, 8, 0, 0, 0, 0, 5, 15, 4]}, "mean_frequency_cm-1": 214, "mean_frequency_by_element_cm-1": {"Li": 357, "Sc": 220, "Pd": 121, "Ge": 157}, "debye_temperature_of_the_mean_frequency_K": 410, "widest_gap_cm-1": 120, "branch_groups": [{"branches": 6, "range_cm-1": [0, 178], "kinetic_energy_percent": {"Ge": 45, "Pd": 44}}, {"branches": 3, "range_cm-1": [190, 245], "kinetic_energy_percent": {"Sc": 70, "Pd": 12}}, {"branches": 3, "range_cm-1": [365, 408], "kinetic_energy_percent": {"Li": 86, "Sc": 13}}], "zero_point_energy_meV_per_atom": 39.7, "vibrational_free_energy_meV_per_atom": {"50 K": 39, "100 K": 37, "200 K": 21, "298 K": -4, "600 K": -123, "1000 K": -339}, "vibrational_entropy_J_per_K_mol_atoms": {"50 K": 2.3, "100 K": 8.6, "200 K": 20.3, "298 K": 28.9, "600 K": 45.3, "1000 K": 57.9}, "isochoric_heat_capacity_J_per_K_mol_atoms": {"50 K": 5.4, "100 K": 13.2, "200 K": 20.1, "298 K": 22.5, "600 K": 24.3, "1000 K": 24.7}, "isochoric_specific_heat_at_298_K_J_per_g_K": 0.389, "mean_on_site_force_constant_N_per_m": {"Li": 54, "Sc": 144, "Pd": 104, "Ge": 113}, "rms_displacement_along_one_axis_at_298_K_Å": {"Li": 0.119, "Sc": 0.079, "Pd": 0.084, "Ge": 0.077}, "rms_displacement_along_one_axis_at_0_K_Å": {"Li": 0.086, "Sc": 0.045, "Pd": 0.039, "Ge": 0.04}}, "ground_state": {"method": "r²SCAN", "program": "dft", "energy_above_hull_meV_per_atom": 0, "magnetic_order": "none"}, "notes_on_the_results": {"notes": ["The zone's boundary is listed only where a wave doubles the cell. The softest mode there has 78% of its kinetic energy on Pd, 11% on Sc and 11% on Ge, and moves the atoms mostly across the wavevector. Pd moves furthest."]}, "run_times": {"this_property": ["r²SCAN single point, 5 runs (4 atoms, 1,024 k-points): 11 to 53 s each on 4 vCPUs (Intel Xeon), summing to 3.7 min.", "r²SCAN single point, 14 runs: from 17 s (8 atoms, 512 k-points) to 68 s (16 atoms, 256 k-points) on 16 vCPUs (Intel Xeon), summing to 8.7 min.", "r²SCAN DFPT permittivity and Born charges with their ground state (4 atoms, 7×7×7 k-mesh, further k-points of its own for the field's response): 30 s on 4 vCPUs (Intel Xeon).", "phonopy, phonon spectrum and thermal properties from given force constants (4 atoms): 1 s on 4 vCPUs (AMD EPYC).", "phonopy, phonon density of states from given force constants (4 atoms): 1 s on 4 vCPUs (AMD EPYC).", "phonopy, phonon dispersion from given force constants (4 atoms): 1 s on 4 vCPUs (AMD EPYC).", "Together these used 2.6 vCPU-hours."]}}